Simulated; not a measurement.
{"formula": "C19H20INO3", "space_group": "P1", "property": "band gap under pressure", "method": {"name": "r²SCAN+rVV10, from cells of slightly less and more volume with the shape and atoms relaxed, at 0 K", "program": "dft", "known_error": "In our tests of r²SCAN on nine mostly stiff crystals without moments, the gap's dE/d ln V was on average 1.0 eV from the measured one and its dE/dP 7 meV per GPa, though a soft crystal's error per GPa can be many times that."}, "notes": ["The slopes leave out spin–orbit coupling, which can change them."], "caution": "The crystal's structure or ground state is in some doubt; see the notes after the results.", "values": {"gap_slope_with_pressure_meV_per_GPa": null, "gap_slope_with_log_volume_eV": null, "least_direct_gap_slope_with_log_volume_eV": null, "hydrostatic_bulk_modulus_GPa": null}, "structure": {"cell": {"a": 6.199, "b": 8.166, "c": 9.17, "alpha": 67.25, "beta": 89.15, "gamma": 86.97}, "sites": [["C", "1a", 0, 0, 0], ["C", "1a", 0.0142, 0.4808, 0.1515], ["C", "1a", 0.0537, 0.5128, 0.9905], ["C", "1a", 0.1136, 0.0787, 0.6866], ["C", "1a", 0.1535, 0.5524, 0.2294], ["C", "1a", 0.1835, 0.092, 0.9421], ["C", "1a", 0.2414, 0.1321, 0.783], ["C", "1a", 0.283, 0.6119, 0.7581], ["C", "1a", 0.3215, 0.6487, 0.1513], ["C", "1a", 0.3656, 0.6764, 0.9915], ["C", "1a", 0.4972, 0.2583, 0.5799], ["C", "1a", 0.5411, 0.7796, 0.9083], ["C", "1a", 0.6873, 0.8442, 0.9787], ["C", "1a", 0.7019, 0.3176, 0.1475], ["C", "1a", 0.7359, 0.3574, 0.9862], ["C", "1a", 0.8381, 0.3813, 0.228], ["C", "1a", 0.8706, 0.9442, 0.9049], ["C", "1a", 0.9081, 0.4541, 0.9078], ["C", "1a", 0.9308, 0.9849, 0.747], ["H", "1a", 0.1049, 0.9423, 0.374], ["H", "1a", 0.1184, 0.5351, 0.3506], ["H", "1a", 0.1598, 0.1058, 0.5653], ["H", "1a", 0.1832, 0.7179, 0.6711], ["H", "1a", 0.2502, 0.4849, 0.7531], ["H", "1a", 0.2671, 0.0968, 0.142], ["H", "1a", 0.3573, 0.9297, 0.3825], ["H", "1a", 0.3787, 0.3442, 0.4933], ["H", "1a", 0.4523, 0.6334, 0.7315], ["H", "1a", 0.4243, 0.7065, 0.211], ["H", "1a", 0.53, 0.1363, 0.5589], ["H", "1a", 0.558, 0.8082, 0.7834], ["H", "1a", 0.5677, 0.2391, 0.207], ["H", "1a", 0.6446, 0.3283, 0.5697], ["H", "1a", 0.6259, 0.3098, 0.9224], ["H", "1a", 0.6728, 0.819, 0.1036], ["H", "1a", 0.8139, 0.3568, 0.3518], ["H", "1a", 0.839, 0.9404, 0.6708], ["H", "1a", 0.9259, 0.4848, 0.7827], ["H", "1a", 0.9543, 0.969, 0.1222], ["O", "1a", 0.2327, 0.0121, 0.3394], ["O", "1a", 0.3134, 0.1451, 0.0298], ["O", "1a", 0.4244, 0.22, 0.7371], ["N", "1a", 0.2348, 0.6028, 0.9179], ["I", "1a", 0.7424, 0.769, 0.4478]], "relaxed_in": "r²SCAN+rVV10", "starting_structure": "a measured one from the Crystallography Open Database"}, "ground_state": {"method": "r²SCAN+rVV10", "program": "dft", "energy_above_hull_meV_per_atom": 180, "band_gap_eV": 1.47, "band_gap_with_spin_orbit_eV": 1.47, "magnetic_order": "none"}, "notes_on_the_results": {"notes": ["Under pressure the structure rearranges, with atoms moving by up to 0.15 Å, so the numbers that follow may be far off, and don't count as results. With 2% less and more volume (steps of 0.02 in ln V), and the shape and atoms relaxed, the pressure changes by +0.22 and −0.21 GPa, which is a bulk modulus of 10.6 GPa. Each 1% of volume changes a by −0.18%, b by 0.89% and c by 0.31%, and the angles too. The r²SCAN+rVV10 gap changes by −21 meV when squeezed and by +25 meV when stretched, so dE/d ln V is 1.14 eV and dE/dP is −107.5 meV per GPa. The gap stays direct, so the least direct gap has nearly the same slope.", "The remaining notes are on the crystal's structure and ground state.", "In our tests on crystals of molecules, so narrow a gap in r²SCAN+rVV10 was typically 25 to 40% narrower than HSE06's, which may itself be too narrow."]}, "run_times": {"this_property": ["r²SCAN+rVV10 relaxation in a fixed cell, 11 runs (44 atoms, 96 k-points): from 79 s (4 steps) to 4.3 min (9 steps) on 16 vCPUs (Intel Xeon), summing to 30 min.", "r²SCAN+rVV10 single point with band energies, 3 runs (44 atoms, 24 k-points, bands at 52 k-points): 29 to 52 s each on 16 vCPUs (Intel Xeon), summing to 1.9 min.", "Together these used 8.5 vCPU-hours."]}}